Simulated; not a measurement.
{"formula": "Ni3Mn3Te2O16", "space_group": "Cm", "property": "refractive index and optical absorption", "method": {"name": "r²SCAN+U by independent particles, moved to HSE06's gap, without excitons, local fields, phonons or spin–orbit coupling", "program": "dft", "known_error": "We have no test on magnets, and in our tests on 54 other crystals with direct gaps over 1.2 eV, it missed the refractive index measured below the gap by 3% on average."}, "notes": ["HSE06 can hold up moments and open a false gap in a compound that is really a metal, as many with one d electron or a mixed valence are.", "The onsets share the error of HSE06's gap. In our tests on 44 magnetic insulators of 3d metals, HSE06 missed the measured gap, mostly an edge of absorption, by 0.7 eV on average, and was usually too wide.", "Coordinates of k are in the reciprocal axes of the conventional cell.", "The remaining notes are on the crystal's structure and ground state.", "In our tests on oxides, the gap in r²SCAN with a U missed measured ones by 0.5 eV on average, and was about as often too wide as too narrow.", "r²SCAN+U can choose the wrong magnetic order, or give one to a crystal that really has none."], "caution": "Some of these results are doubtful; see the notes after them.", "values": {"refractive_index_at_long_wavelengths": 2.39, "electronic_permittivity": 5.72, "refractive_index_at_589_nm": 2.74, "refractive_index_at_589_nm_by_polarisation": {"at 24° from c": 2.51, "at 26° from a": 2.77, "along b": 2.92}, "birefringence_at_long_wavelengths": 0.276, "birefringence_at_589_nm": 0.409, "abbe_number": null, "onset_of_direct_absorption_at_1_per_μm_eV": 2.11, "onset_above_band_gap_eV": 0.72, "onset_of_direct_absorption_at_10_per_μm_eV": 2.7, "direct_absorption_at_589_nm_per_μm": 0.94, "efficiency_of_an_ideal_solar_cell_0.5_μm_thick_by_direct_absorption_percent": 13.1}, "structure": {"cell": {"a": 10.116, "b": 5.692, "c": 9.077, "beta": 92.38}, "sites": [["Ni", "2a", 0, 0, 0], ["Ni", "4b", 0.0818, 0.2519, 0.4977], ["Mn", "2a", 0.3341, 0, 0.5019], ["Mn", "4b", 0.2536, 0.2517, 0.9991], ["Te", "2a", 0.502, 0, 0.7743], ["Te", "2a", 0.8384, 0, 0.2762], ["O", "2a", 0.0073, 0, 0.3786], ["O", "2a", 0.1701, 0, 0.5915], ["O", "2a", 0.1795, 0, 0.0947], ["O", "2a", 0.3407, 0, 0.8912], ["O", "2a", 0.4941, 0, 0.4026], ["O", "2a", 0.6434, 0, 0.6274], ["O", "2a", 0.6873, 0, 0.1233], ["O", "2a", 0.8225, 0, 0.8957], ["O", "4b", 0.0868, 0.2533, 0.8805], ["O", "4b", 0.2576, 0.2568, 0.3856], ["O", "4b", 0.4007, 0.27, 0.135], ["O", "4b", 0.4157, 0.2197, 0.6342]], "relaxed_in": "r²SCAN+U (U = 2.4 eV on Ni and 1.7 eV on Mn)", "starting_structure": "a calculated one from the Alexandria database"}, "ground_state": {"method": "r²SCAN+U", "program": "dft", "energy_above_hull_meV_per_atom": 109, "magnetic_order": "ferrimagnetic", "kind_of_order_is_decided_in_this_method": false}, "notes_on_the_results": {"notes": ["Every transition is moved up by 1.17 eV, which makes the least direct gap 1.81 eV, as in HSE06. The band gap in HSE06 is 1.38 eV, and without a phonon or the flip of a spin nothing is absorbed between the two.", "The transition across r²SCAN+U's least direct gap, at the zone-boundary point k = (0.5, 0.5, −0.5), is forbidden or nearly so: its Kane energy 2|p|²/m is under 0.01 eV. No transition at that point up to 3.0 eV higher has a mean Kane energy of 1 eV.", "Direct absorption that is under 1 per μm, but can still matter in a thick piece, begins at the least direct gap of 1.81 eV.", "The polarisations' onsets lie close together: their spread, from where one reaches 1 per μm to where all do, is 0.06 eV.", "Up to 9 eV, the mean ε₂, smoothed by 0.1 eV, has peaks of 3.0 at 3.0 eV and 5.7 at 5.6 eV.", "Light of 589 nm lies above the direct gap, so the index there is the real part of a complex one, which we haven't tested and which can change fast with the wavelength. The mean index rises by 0.1727 from 656 to 486 nm, for an Abbe number of 10.1, which doesn't count, since the crystal absorbs at or near those wavelengths.", "Sunlight (AM1.5G) offers 33.5 mA/cm² above the band gap of 1.38 eV, of which a film 500 nm thick on a mirror, with no reflection at its front, absorbs 13.4 by direct transitions. With only the radiative loss of a perfect absorber with that gap, a film's efficiency would be 13.1%. That is as uncertain as the absorption near the edge.", "The shift exceeds the gap that it corrects, so the strength of the absorption near the edge is uncertain. Where that absorption is strong, the index is uncertain too, even at long wavelengths. In a magnet one shift for all transitions is crude, and those within an ion's own shell, which colour many such crystals, are missing. If p, d or f levels of Te form a band edge, spin–orbit coupling mixes them, which can brighten a weak or forbidden transition, though not one that parity forbids.", "The remaining notes are on the crystal's structure and ground state.", "The magnetic order is undecided, since the lowest states are too close to rank with confidence."]}, "run_times": {"this_property": ["HSE06 single point with band energies (24 atoms, 30 k-points, bands at 7 k-points, spin-polarised): 97 s on 16 vCPUs (AMD EPYC).", "r²SCAN+U single point with independent-particle optics (24 atoms, 384 k-points, 192-point k-mesh for the optics, 210 bands, k·p interpolation between the k-points, spin-polarised): 4.5 min on 16 vCPUs (AMD EPYC).", "r²SCAN+U single point with independent-particle optics (24 atoms, 384 k-points, 1 k-point for the optics, 60 empty bands, spin-polarised): 6.0 min on 16 vCPUs (AMD EPYC).", "Together these used 3.2 vCPU-hours."]}}